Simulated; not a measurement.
{"formula": "AgCrTiS4", "space_group": "P2/m", "property": "magnetic ground state among collinear orders", "method": {"name": "r²SCAN", "program": "dft", "known_error": "On insulators without a U in our tests, it told rightly whether a magnet has a net moment or is an antiferromagnet in 124 of 135, missed measured ordered moments by 0.4 μB on average, and gave an order to 9 of 22 that really have none. Its competing phases and elements may have used any of our builds. Put on one zero, their energies agreed within 0.13 meV per atom in nine of ten, but about one magnetic run in fifty ended in another state."}, "notes": ["The moments are spins alone, and a site's is that within a sphere whose radius is about 0.4 of its atom's shortest bond.", "A label such as S3 counts that element's sites, in the structure's order."], "caution": "Some of these results are doubtful; see the notes after them.", "structure": {"cell": {"a": 5.983, "b": 3.485, "c": 12.71, "beta": 90.47}, "sites": [["Ag", "1a", 0, 0, 0], ["Ag", "1h", 0.5, 0.5, 0.5], ["Cr", "2m", 0.013, 0, 0.7478], ["Ti", "2n", 0.4803, 0.5, 0.7528], ["S", "2m", 0.3282, 0, 0.3531], ["S", "2m", 0.3395, 0, 0.8642], ["S", "2n", 0.1575, 0.5, 0.1484], ["S", "2n", 0.1666, 0.5, 0.6387]], "relaxed_in": "r²SCAN", "starting_structure": "a calculated one from the Materials Project"}, "values": {"magnetic_order": "antiferromagnetic", "kind_of_order_is_decided_in_this_method": true, "net_moment_μB_per_formula_unit": 0.0, "site_moments_μB": {"Cr": [2.69, -2.69], "S3": [0.04, -0.04]}, "list_of_orders": [{"order": "the ground state's order (spins opposed in none of the Cr–Cr pairs at 3.48 Å, all at 5.98 Å, all at 6.30 Å and all at 6.41 Å)", "energy_meV_per_magnetic_atom": -4.4}, {"order": "spins opposed in none of the Cr–Cr pairs at 3.48 Å, all at 5.98 Å, all at 6.30 Å and none at 6.41 Å", "energy_meV_per_magnetic_atom": -3.9}, {"order": "spins opposed in none of the Cr–Cr pairs at 3.48 Å, all at 5.98 Å, none at 6.30 Å and all at 6.41 Å", "energy_meV_per_magnetic_atom": -3.6}, {"order": "spins opposed in none of the Cr–Cr pairs at 3.48 Å, all at 5.98 Å, none at 6.30 Å and none at 6.41 Å", "energy_meV_per_magnetic_atom": -3.0}, {"order": "parallel spins", "energy_meV_per_magnetic_atom": 0}, {"order": "spins opposed in all of the Cr–Cr pairs at 3.48 Å, none at 5.98 Å, none at 6.30 Å and none at 6.41 Å", "energy_meV_per_magnetic_atom": 6.0}]}, "ground_state": {"method": "r²SCAN", "program": "dft", "energy_above_hull_meV_per_atom": 14}, "notes_on_the_results": {"notes": ["By their coarse meshes of k-points, the list's energies can be several meV off.", "Another structure of this formula, one from the Materials Project in space group I2_12_12_1, lies 10 meV per atom below the crystal.", "Spins are parallel out to 3.48 Å, and opposed in all of the Cr–Cr pairs at 5.98 Å and in all at 6.30 Å. The spins form alternating (1 0 −2) layers, 4.4 Å apart.", "This is the lowest state found from 18 collinear starts. The list's distances and energies, per Cr, are from rougher runs with fewer k-points, on the structure relaxed from parallel spins. With the full k-points, and relaxed only where that promised a gain, this state lies 4.4 meV per Cr below parallel spins. Relaxing this order promised next to no gain, so its structure is the one to which the parallel start relaxed. The list leaves out further states, from −1.6 up.", "Without a U, the gap in r²SCAN of a compound with moments on an open d shell can be several times too narrow."]}}